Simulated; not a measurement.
{"formula": "NaBaLaBr6", "space_group": "P-31c", "property": "effective masses", "method": {"name": "r²SCAN+rVV10 without spin–orbit coupling or phonons, as the bare bands' conductivity masses, averaged over each edge's carriers at 300 K", "program": "The DFT code and BoltzTraP2 26.3.1"}, "notes": ["A carrier's mass is the harmonic mean over directions.", "The distance to the next band is the least at one k-point, among the states within 0.1 eV of the edge.", "A density-of-states mass gives the effective density of states at 300 K, and can lie under the conductivity mass where a band isn't parabolic.", "Values are capped at 50 mₑ. A heavier mass is only rough, and the interpolation's noise can make it far too light.", "Coordinates of k are in the reciprocal axes of the conventional cell.", "The remaining notes are on the crystal's structure and ground state.", "The gap of a halide in r²SCAN+rVV10 is typically 25 to 35% too narrow, by our tests."], "caution": "Some of these results are doubtful; see the notes after them.", "values": {"electron_mass_mₑ": "over 50", "electron_masses_by_direction_mₑ": {"in the ab plane": "over 50", "along c": "over 50"}, "electron_density_of_states_mass_mₑ": 41, "effective_density_of_conduction_states_at_300_K_per_cm3": 6.6e+21, "conduction_bottom_at": "M", "distance_to_the_next_conduction_band_eV": 0.0, "hole_mass_mₑ": 5.0, "hole_masses_by_direction_mₑ": {"in the ab plane": 16, "along c": 2.1}, "hole_density_of_states_mass_mₑ": 11, "effective_density_of_valence_states_at_300_K_per_cm3": 8.6e+20, "valence_top_at": "near k = (0.22, 0, 0)", "distance_to_the_next_valence_band_eV": 0.0}, "structure": {"cell": {"a": 7.496, "c": 13.727}, "sites": [["Na", "2c", "1/3", "2/3", 0.25], ["Ba", "2b", 0, 0, 0], ["La", "2d", "2/3", "1/3", 0.25], ["Br", "12i", -0.0018, 0.3573, 0.6284]], "relaxed_in": "r²SCAN+rVV10", "starting_structure": "a calculated one from the Alexandria database"}, "ground_state": {"method": "r²SCAN+rVV10", "program": "dft", "energy_above_hull_meV_per_atom": 87, "magnetic_order": "none"}, "notes_on_the_results": {"notes": ["The conduction band comes within 0.02 eV of its bottom at a point near k = (0.22, 0, 0) too.", "Electrons, whose edge lies at M: 1100 mₑ in the ab plane and 740 along c, with a harmonic mean of 940. Their band comes within 0.02 eV of that edge at a point near k = (0.22, 0, 0), where the gap counts as direct. Their density-of-states mass, with all bands and valleys, is 41.1 mₑ. At the edge's own wavevector, the next band lies 0.01 eV higher. Among the states within 0.1 eV of the edge, that vertical distance falls to zero.", "HSE06 puts a band edge in another valley, so the masses may differ from these.", "With spin–orbit coupling the valence top is at Γ, so the holes' masses may differ from these."], "on_the_method": {"known_error": "We have no test on bands as narrow as its electrons' and holes', whose masses depend strongly on the functional, and whose real carriers often hop as small polarons."}}, "run_times": {"this_property": ["r²SCAN+rVV10 single point with band energies, 6 runs (18 atoms, 18 k-points): from 10 s (bands at 17 k-points) to 87 s (bands at 320 k-points) on 16 vCPUs, summing to 3.7 min.", "r²SCAN+rVV10 single point with band energies (18 atoms, 18 k-points, bands at 2 k-points): 23 s on 4 vCPUs (Intel Xeon).", "BoltzTraP2, band interpolation and Boltzmann transport (18 atoms, 28 bands, 375 irreducible k-points): 12 s on 4 vCPUs (AMD EPYC).", "Together these used 62 vCPU-minutes."]}}